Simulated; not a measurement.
{"formula": "Ca3Pd4Sb2", "space_group": "C2/m", "property": "Mössbauer parameters", "of": {"nucleus": "121Sb"}, "method": {"name": "r²SCAN", "program": "dft", "known_error": "In our tests its isomer shifts missed 16 measured ones by 0.5 mm/s on average, and its quadrupole couplings missed 83 measured ones of various elements, three of them Sb's, by 10% in the median."}, "notes": ["The parameters are for atoms at rest. Velocities are for the γ ray of 37.13 keV. The coupling is eQVzz, for the ground level's tabulated quadrupole moment Q of −543 mb (Stone, IAEA, INDC(NDS)-0833, 2021).", "The isomer shift is against InSb, from the density at the nucleus by a straight line that is fitted to the measured shifts of 16 sites. In our tests that line put InSb itself at +0.47 mm/s, and not at zero. How well it ranks similar crystals hasn't been tested.", "Spin–orbit coupling is left out, which can move the gradients at and beside Sb. In our tests it moved some heavy elements' by next to nothing, and Bi's in Bi₂Se₃ by over half."], "values": {"sites": {"Sb": {"isomer_shift_mm_per_s": 1.76, "quadrupole_coupling_mm_per_s": 3.27, "Vzz_1e21_V_per_m2": -7.45, "asymmetry": 0.21, "Vzz_axis": "at 82° to its shortest bond (to Pd)"}}}, "structure": {"cell": {"a": 10.248, "b": 4.549, "c": 8.791, "beta": 96.24}, "sites": [["Ca", "2a", 0, 0, 0], ["Ca", "4i", 0.3716, 0, 0.6104], ["Pd", "4i", 0.083, 0, 0.6307], ["Pd", "4i", 0.2649, 0, 0.9113], ["Sb", "4i", 0.3295, 0, 0.2196]], "relaxed_in": "r²SCAN", "starting_structure": "a calculated one from the Alexandria database"}, "ground_state": {"method": "r²SCAN", "program": "dft", "energy_above_hull_meV_per_atom": 59, "magnetic_order": "none"}, "notes_on_the_results": {"notes": ["By Löwdin's projections, Sb's valence shell holds 1.55 s and 3.82 p electrons, of which the p orbital along the axis of Vzz holds 1.40 electrons, and the two across it 1.21 each on average. These counts move charge from anions to cations, so they compare only between sites with like neighbours, and to about 0.03 electron. In our tests an imbalance of under 0.2 electron followed the gradient poorly. In a few test crystals an s electron was worth about −19 mm/s of shift, and a p electron +1."]}, "run_times": {"this_property": ["r²SCAN single point with electric field gradients, 2 runs (9 atoms): 22 s (980 k-points) and 35 s (2,160 k-points) on 16 vCPUs (AMD EPYC).", "r²SCAN single point (9 atoms, 450 k-points): 16 s on 16 vCPUs (AMD EPYC).", "Together these used 19 vCPU-minutes."]}}